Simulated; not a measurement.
{"formula": "K2Zn3S4", "space_group": "Ibam", "property": "relaxed structure and formation energy", "method": {"name": "r²SCAN", "program": "dft", "known_error": "On compounds other than oxides and halides in our tests, it missed measured formation enthalpies by 0.06 eV per atom and volumes by 1.6% on average. Its competing phases and elements may have used any of our builds. Put on one zero, their energies agreed within 0.13 meV per atom in nine of ten, but about one magnetic run in fifty ended in another state."}, "notes": ["A learned potential took the relaxation's first steps, and DFT finished it. No distortion of lower symmetry was looked for, except any that an order of spins or orbitals brings, so the crystal may be unstable against one.", "The hull is built from a list of measured and predicted phases of these elements, in the same method. Most of those were relaxed by a learned potential and then loosely by DFT, which in a few left the potential's cell as it was.", "A label such as Zn1 counts that element's sites, in the structure's order.", "The formation energy is relative to bcc K, hcp Zn and orthorhombic S₈.", "The relaxed crystal is itself among the listed phases, one from the Materials Project.", "The gap in r²SCAN is typically 20 to 30% too narrow, by our tests."], "values": {"formation_energy_eV_per_atom": -1.145, "energy_above_hull_meV_per_atom": 0, "cohesive_energy_eV_per_atom": 3.14, "band_gap_eV": 3.24, "gap_is_direct": false, "least_direct_gap_eV": 3.27, "density_g_per_cm3": 3.26, "volume_Å3_per_atom": 22.78, "magnetic_order": "none", "dimensions_of_bonding": 3, "is_polar": false, "nearest_neighbours_Å": {"Zn–S": 2.31, "K–S": 3.31}, "neighbours": {"K": "8 S (2 at 3.31, 4 at 3.39 and 2 at 3.51 Å) [KS₈ cube]", "Zn1": "4 S at 2.35 Å [ZnS₄ tetrahedron, angles 105 to 115°]", "Zn2": "4 S (2 at 2.31 and 2 at 2.44 Å) [ZnS₄ tetrahedron, angles 100 to 129°]", "S": "3 Zn (1 at 2.31, 1 at 2.35 and 1 at 2.44 Å) and 4 K (1 at 3.31, 2 at 3.39 and 1 at 3.51 Å)"}, "shortest_distances_of_other_pairs_Å": {"Zn–Zn": 2.9, "K–Zn": 3.74, "K–K": 3.78}, "lowest_mixture_of_other_formulas": [{"formula": "K2ZnS2", "space_group": "Ibam", "share_of_atoms": 0.556, "formation_energy_eV_per_atom": -1.269, "structure_is_from": "the Materials Project"}, {"formula": "ZnS", "space_group": "F-43m", "share_of_atoms": 0.444, "formation_energy_eV_per_atom": -0.982, "structure_is_from": "the Materials Project"}], "energy_above_that_mixture_meV_per_atom": -3}, "measured": ["Measured on K2Zn3S4 (P2/c): band gap 3.7 eV (powder, diffuse reflectance)."], "structure": {"cell": {"a": 5.693, "b": 10.884, "c": 13.232}, "sites": [["K", "8j", 0.2359, 0.3776, 0], ["Zn", "4a", 0, 0, 0.25], ["Zn", "8g", 0, 0.2765, 0.25], ["S", "16k", 0.2233, 0.1319, 0.1472]], "relaxed_in": "r²SCAN", "before_relaxation": {"source": "a calculated one from the Materials Project", "space_group": "Ibam", "cell": {"a": 5.692, "b": 10.892, "c": 13.211}, "sites": [["K", "8j", 0.2354, 0.3777, 0], ["Zn", "4a", 0, 0, 0.25], ["Zn", "8g", 0, 0.2763, 0.25], ["S", "16k", 0.2238, 0.1319, 0.147]]}}, "notes_on_the_results": {"notes": ["Through its 4 S, Zn1 shares edges with 2 Zn, and corners with 4 Zn (Zn–S–Zn 107°). Through its 4 S, Zn2 shares edges with 3 Zn, and corners with 2 Zn (Zn–S–Zn 107°). That count leaves out K.", "Another structure of this formula, one from the Materials Project in space group Pnma, lies 3 meV per atom above the crystal, which counts as a tie, and has nearly the same volume.", "No moments survive from a start with parallel spins.", "The band gap is indirect, from the zone-boundary point k = (0, 0, 1) to Γ. The least direct gap lies at Γ. Here k is in the reciprocal axes of the conventional cell."]}, "run_times": {"relaxation_and_ground_state": ["The learned potential PET-MAD, first guess at the structure, which DFT may not use (18 atoms): 10 s on 4 vCPUs (AMD EPYC).", "r²SCAN single point (18 atoms, 32 k-points, spin-polarised): 13 s on 4 vCPUs (AMD EPYC).", "r²SCAN single point (18 atoms, 135 k-points): 9 s on 16 vCPUs (AMD EPYC).", "r²SCAN relaxation (18 atoms, 32 k-points, 4 steps): 7 s on 16 vCPUs (AMD EPYC).", "r²SCAN single point with band energies (18 atoms, 32 k-points, bands at 46 k-points): 12 s on 16 vCPUs (AMD EPYC).", "r²SCAN single point with band energies (18 atoms, 32 k-points, bands at 8 k-points): 10 s on 4 vCPUs (AMD EPYC).", "Together these used 9.7 vCPU-minutes."]}}